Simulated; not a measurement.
{"material": "amorphous Ta₀.₈Hf₀.₂O₂.₀₆N₀.₂₃ on GaN", "family": "amorphous insulators on GaN and silicon carbide", "design": {"channel": "GaN", "host": "Ta", "guest": "Hf", "share": 0.2, "nitrogen": 0.1}, "what": "band alignment of amorphous Ta₀.₈Hf₀.₂O₂.₀₆N₀.₂₃ on GaN(0001)", "method": "The line-up is the mean of 10 stacks in r²SCAN, and the insulator's edges are the median of 6 vibrating cells in dielectric-dependent PBE0. All were quenched with the learned potential PET-MAD. The channel's edges are HSE06's, with spin–orbit coupling. The code is our DFT code, but for the channel's lattice and spin–orbit shift and the permittivity, which are VASP's. The interfaces are abrupt, with no interlayer. A stack has a gap if r²SCAN gives it over 0.3 eV at its one k-point. The others are averaged in, and the barriers are unsound if they are the majority. The optical permittivity is from r²SCAN in VASP.", "check_against_measurements": {"summary": "Barriers for holes were compared with 18 photoemission values from three groups, mostly of simple oxides on GaN. A change of insulator within one group's values was 0.63 eV off, against 1.03 eV for predicting no change, but among the metal oxides alone it was hardly better than predicting no change. Barriers for electrons failed the same check (1.6 eV off, no better than no change), and oxynitrides, the interface's own dipole and the other properties are unchecked.", "properties": {"barrier for holes": {"bar": "missed, with an error in a change of 0.63 eV, where 0.5 was allowed and predicting no change gives 1.03", "least_change_taken_as_resolved": "0.65 eV"}}, "failed": {"barrier for electrons": "an error in a change of 1.63 eV, against a bar of 0.50 and 1.60 for predicting no change"}}, "known_limit": "Against 12 measured cases on GaN and SiC, ten of this method's conduction edges were within about 0.8 eV, as often high as low. MgO's was about 3 eV too low, and that of an oxide of Al and Ti 1.5 eV too high. So a change in the barrier for electrons between insulators was no better than predicting none.", "caveats": ["By our own rule, a cell is partly crystallised if its cations' strongest Bragg peak is over half a perfect crystal's. Glassy ones have 0.15 to 0.4 of it, and some lie between.", "The hybrid's gaps of these glasses can miss those of real films by about 2 eV either way. Silica's is 9.9 eV against a measured 8.9 (Afanas'ev and Stesmans, 2000), and MgO's barriers on GaN are 2.3 eV for holes and 0.1 for electrons, against a measured 1.2 and 2.8 (Supardan and colleagues, 2019)."], "against_photoemission": "This very pair wasn't compared. In the check's Ta₂O₅ on GaN, the insulator's conduction edge over the channel's valence edge is 0.78 eV above one group's measured value, and the barrier for holes is 0.44 eV above one group's measured value. Nitrogen moves the valence edge, and this design may miss by another amount.", "percent_of_stacks_with_a_gap": 100.0, "channel_gap_ev": 3.154, "values": {"electron_barrier_ev": 1.359, "hole_barrier_ev": 0.549, "insulator_gap_ev": 5.061, "density_g_cm3": 7.377, "optical_permittivity": 4.13}, "standard_errors_of_sampling": {"electron_barrier_ev": 0.112, "hole_barrier_ev": 0.13, "insulator_gap_ev": 0.052, "density_g_cm3": 0.077, "optical_permittivity": 0.034}, "partly_crystallised_but_counted_with_the_rest": {"stacks": "0 of 10", "cells_of_the_glass": "0 of 6"}, "definitions": "The barrier for holes is the channel's valence edge less the insulator's, and that for electrons is the insulator's conduction edge less the channel's. By our own rule, the glass's valence edge passes over one filled level for every 20 anions, which in oxides usually puts it 0.2 to 0.7 eV under the highest, and with nitrogen can put it further. Its conduction edge passes over up to as many empty levels that are spread over fewer than ten atoms.", "run_times": ["r²SCAN and HSE06 on the channel's crystal in our DFT code (4 atoms): 11 s on 16 vCPUs (Intel Xeon).", "melt, quench and vibrations of the glass with PET-MAD, 6 runs (99 atoms): 874 to 940 s each on 4 vCPUs (Intel Xeon).", "r²SCAN relaxation of the glass in our DFT code, 6 runs (99 atoms): 133 to 1,050 s each on 16 vCPUs (AMD EPYC, Intel Xeon).", "levels of the glass in our DFT code, once with HSE06 and twice with dielectric-dependent PBE0, 6 runs (99 atoms): 275 to 479 s each on 16 vCPUs (AMD EPYC, Intel Xeon).", "melt and quench of the insulator on the channel with PET-MAD, 10 runs (275 atoms): 544 to 1,701 s each on 16 vCPUs (AMD EPYC, Intel Xeon).", "r²SCAN relaxation of the stack in our DFT code, 10 runs (365 atoms): 399 to 1,304 s each on 16 vCPUs (Intel Xeon)."]}